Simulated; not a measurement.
{"formula": "Hf2C", "space_group": "P-3m1", "property": "plasma frequency and Fermi velocity", "method": {"name": "r²SCAN", "program": "The DFT code and BoltzTraP2 26.3.1", "known_error": "In our tests on 28 metals, its plasma frequencies missed the measured ones by 13% in the median and were mostly too high, most of all in the magnets Fe and FeSn, at 1.7 and 2.6 times the measured."}, "notes": ["BoltzTraP2 interpolated the bands from 506 irreducible k-points. The sums over the Fermi surface are at 300 K, without spin–orbit coupling. The plasma frequency is Drude's, unscreened. All electrons are taken to have one mean free path λ, which isn't calculated. Correlations that make electrons heavier are left out."], "structure": {"cell": {"a": 3.28, "c": 5.302}, "sites": [["Hf", "2d", "1/3", "2/3", 0.2374], ["C", "1a", 0, 0, 0]], "relaxed_in": "r²SCAN", "starting_structure": "a calculated one, made by putting other elements into a structure from the Materials Project or the Crystallography Open Database and relaxing it with the learned potential PET-OMat"}, "values": {"plasma_frequency_eV": 3.95, "rms_fermi_velocity_1e5_m_per_s": 4.19, "resistivity_times_mean_free_path_1e-16_ohm_m2": 14.1, "lowest_plasma_frequency_eV": 2.81, "highest_plasma_frequency_eV": 4.4, "resistivity_times_mean_free_path_along_best_axis_1e-16_ohm_m2": 11.5, "resistivity_times_mean_free_path_along_worst_axis_1e-16_ohm_m2": 25.4}, "ground_state": {"method": "r²SCAN", "program": "dft", "energy_above_hull_meV_per_atom": 47, "magnetic_order": "none"}, "notes_on_the_results": {"notes": ["The plasma frequency is 4.40 eV in the ab plane and 2.81 along c, with a root mean square of 3.95. On their own k-mesh, these sums have 0.56 states per eV and atom at the Fermi level.", "The resistivity times λ is 11.5 × 10⁻¹⁶ Ω m² in the ab plane and 25.4 along c, with a harmonic mean of 14.1.", "The remaining notes are on the crystal's structure and ground state.", "Another structure of this formula, one built by analogy with a form of Ti₂C, in space group Fd-3m, lies 39 meV per atom below the crystal."]}, "run_times": {"this_property": ["r²SCAN single point with band energies, 3 runs (3 atoms, 1,125 k-points): from 9 s (bands at 173 k-points) to 11 s (bands at 320 k-points) on 4 vCPUs (AMD EPYC), summing to 31 s.", "BoltzTraP2, band interpolation and Boltzmann transport, 2 runs (3 atoms, 3 bands): 5 s (173 irreducible k-points) and 7 s (506 irreducible k-points) on 4 vCPUs (Intel Xeon).", "Together these used 2.9 vCPU-minutes."]}}